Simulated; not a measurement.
{"formula": "BaSn2O3", "space_group": "C2/c", "property": "point defect", "of": {"defect": "K on Ba's site"}, "method": {"name": "r²SCAN supercell at one k-point, searched from several starting structures in PBEsol, relaxed in VASP, given its energies by single points in our DFT code, corrected for its size, and set against HSE06's band edges", "program": "VASP 6.6.1 for the supercells' structures, with our DFT code for their energies, our DFT code for the band edges and the permittivity, and pydefect 0.10.1 for the correction", "known_error": "Twenty-four acceptors' levels were 0.26 eV from measured ones on average, and mostly too deep; formation energies were 0.5 eV off for Schottky and Frenkel pairs, nearly all in halides, and a like calculation of neutral oxygen vacancies was 0.8 eV off. All those tests but the oxygen vacancies' had VASP's energies for the supercells, and not our DFT code's. The cells weren't relaxed again in our DFT code, which would usually change the energies only slightly."}, "notes": ["Charges from +1 to −1 were calculated, in a supercell of 48 atoms whose images lie 10.2 Å apart. There, at one mean-value k-point, away from Γ, VASP relaxed nine defect structures with PBEsol, and then, with r²SCAN, the best at each charge that the defect held. A relaxation stops, often at its first step in the second functional, once it is predicted to gain under 4 meV more in the first or 8 meV in the second, and that gain is counted. One that runs out of steps may have up to 50 meV left. The size correction (after Kumagai and Oba) uses a static permittivity of 11 to 32 by axis.", "Only the nearest neighbours are listed, so longer bonds may be left out.", "The remaining notes are on the crystal's structure and ground state.", "The gap in r²SCAN is typically 20 to 30% too narrow, by our tests."], "caution": "Some of these results are doubtful; see the notes after them.", "values": {"host_band_gap_eV": 1.73, "stable_charges": [0, -1], "transition_levels": [{"charges": "0/-1", "above_valence_band_eV": 0.04, "below_conduction_band_eV": 1.69, "kind": "shallow acceptor"}], "formation_energy_with_fermi_level_at_valence_band_top_eV": {"0": 0.75, "-1": 0.79}, "formation_energy_with_fermi_level_in_mid_gap_eV": -0.07, "growth_for_these_energies": {"favours_the_defect": "most", "chemical_potentials_from_elements_at_0_K_eV": {"K": -1.26, "Ba": -3.69}, "in_equilibrium_with": ["the phases into which the crystal would decompose, in its place", "elemental Sn", "solid BaSnO₃ from the Materials Project", "solid K₂Sn₃O₇ from the Materials Project", "solid K₂Sn₂O₃ from the Materials Project"]}}, "structure": {"cell": {"a": 5.69, "b": 10.822, "c": 8.15, "beta": 90.79}, "sites": [["Ba", "4e", 0, 0.0126, 0.25], ["Sn", "8f", 0.0063, 0.3238, 0.5065], ["O", "4e", 0, 0.6283, 0.25], ["O", "8f", 0.1341, 0.1419, 0.5191]], "relaxed_in": "r²SCAN", "starting_structure": "a calculated one from the Open Quantum Materials Database"}, "ground_state": {"method": "r²SCAN", "program": "our DFT code", "energy_above_hull_meV_per_atom": 83, "magnetic_order": "none"}, "notes_on_the_results": {"notes": ["Aligned by the mean electrostatic potential, HSE06's valence-band top lies 0.21 eV below r²SCAN's, and its conduction-band bottom 0.16 eV above r²SCAN's, whose gap is 1.36 eV with the supercell's settings. These values leave out spin–orbit coupling, which hardly changes the ground state's gap. Unless it is said below, a deep level stays put while those edges move, so its depth changes by that edge's shift.", "The formation energies and levels are from single points in our DFT code with r²SCAN, at the same k-point, on the structures that VASP relaxed: the perfect cell's and the defect's at charges of +1 and −1. The elements' energies are our DFT code's too, as the chemical potentials are. The structures, the spins, the orbitals that decide which states count and the band masses are VASP's. So are r²SCAN's own gap and band edges above.", "The level (0/−1) is shallow: no deeper state of its hole was found by a search that began in PBEsol, and a hydrogen-like model with a calculated band mass of 0.73 free-electron masses binds it by roughly 0.039 eV.", "At a charge of −1, it has 4 O at 2.68 to 2.77 Å, where Ba had 6 O at 2.64 to 3.11 Å (of which 2 O are now 3.48 Å away).", "These energies put the crystal 83 meV per atom above its competing phases of other formulas, so it is taken as level with them, which narrows the chemical potentials' range or fixes them.", "With the Fermi level at the valence-band top, the formation energy is 4.22 eV at a charge of +1. By these runs that charge is never stable, and in a larger cell the defect may not keep it.", "O₂ is taken as no richer than at 1000 K and 1 bar, and all else is at 0 K. With the Fermi level less than 0.94 eV below the conduction-band bottom its energy is below zero, so it would form until it had pushed the Fermi level back. No growth is in equilibrium with so unstable a crystal. Its own atoms' chemical potentials are on average 0.08 eV higher than those that are used, and one element's may be many times that, which would shift the formation energies, but not the levels.", "The remaining notes are on the crystal's structure and ground state.", "The crystal's relaxation began in space group P-1 with 12 atoms in the primitive cell, and ended within 0.03 Å of the higher symmetry of space group C2/c."]}, "run_times": {"this_property": ["Our DFT code, r²SCAN single point (12 atoms, 48 k-points): 12 s on 4 vCPUs (AMD EPYC).", "Our DFT code, r²SCAN single point (12 atoms, 168 k-points): 12 s on 16 vCPUs (AMD EPYC).", "Our DFT code, HSE06 single point with band energies (12 atoms, 75 k-points, bands at 6 k-points): 6.8 min on 16 vCPUs (AMD EPYC).", "Our DFT code, r²SCAN single point with band energies (12 atoms, 80 k-points, bands at 4 k-points): 19 s on 4 vCPUs (AMD EPYC).", "Our DFT code, r²SCAN DFPT Γ-point phonons, permittivity and Born charges with their ground state (12 atoms, 75 k-points, further k-points of its own for the field's response): 69 s on 16 vCPUs (AMD EPYC).", "Our DFT code, r²SCAN DFPT Γ-point phonons with their ground state (12 atoms, 252 k-points): 1.8 min on 16 vCPUs (AMD EPYC).", "pydefect, finite-size charge corrections, 8 runs: 2 to 3 s each on 4 vCPUs (AMD EPYC), summing to 17 s.", "Our DFT code, r²SCAN single point, 3 runs (48 atoms, 1 k-point): from 15 s (charged cell) to 37 s on 4 vCPUs (Intel Xeon), summing to 68 s.", "Its runs, timed or not, include those on the perfect crystal, and any on an element, but not those behind its hull of competing phases."]}}